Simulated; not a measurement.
{"molecule": "InBr2I", "what": "The cross section and rate for the ionisation of dibromoiodoindium by electrons, with its polarisability, in the gas", "formula": "Br2IIn", "about": "Each species is calculated as one molecule in vacuum, in its lowest form found. Molecules are chosen to fill series, and some have never been made.", "series": ["The ions of MBr2I, in the gas", "The ions of InIX2, in the gas", "The ions of InBr2X, in the gas", "The ions of InBrₙI, in the gas", "The ions of InBr₃₋ₙIₙ, in the gas"], "method": {"structure": "The lowest form found of the neutral, a singlet, from starts that the learned potential OrbMol-v2 proposed. It was relaxed in ωB97X-D3(BJ), in PySCF.", "cross_section": "The binary-encounter-Bethe (BEB) model of Kim and Rudd (Phys. Rev. A 50, 3954), a formula with no fitted constant, on the binding and kinetic energies of Hartree–Fock orbitals from PySCF 2.15.1. Those are in def2-TZVP. The level with the largest share (92%) of the orbital that ωB97X-D3(BJ)'s ion lacks is moved to ωB97M-V's vertical ionisation energy, as is any that lies above that, and the others keep Hartree–Fock's energies, which are often too deep. The rates depend strongly on those levels, so they're rougher than the peak. It's the total over all the ions that a collision gives, but leaves out excitation followed by autoionisation. Orbitals of like energies are listed together. Atoms beyond Ne have that basis uncontracted, and SBKJC core potentials, after Huo and Kim (Chem. Phys. Lett. 319, 576). Ionisation from those cores is left out.", "on_G₀W₀'s_levels": "The same sum, on ωB97X-D3(BJ)'s orbitals in that basis, with their binding energies from PySCF's G₀W₀ (density-fitted, by analytic continuation), and with no level moved. Each estimates a band of the photoelectron spectrum, without spin–orbit coupling, though beyond about 20 eV a real band often breaks up into satellites. Levels that DFT puts deeper than 40 eV only keep DFT's energies, and are marked so. A level's make-up is Löwdin's, in the free atoms' orbitals.", "dipole_and_polarisability": "ωB97M-V without its VV10 term, in PySCF, with all electrons in x2c-TZVPPall and diffuse functions. The polarisability is the electronic part alone, from the dipole in small static fields."}, "checks_against_measurements": ["On 13 measured peak cross sections of main-group molecules (etchants, CO2 and halides of Si, Ga, Ge and Sn), BEB on Hartree–Fock's levels is off by a mean of 1.54 Å² (20.6%), and it misses the limits that were set beforehand (20% in values, 50% in their differences, and 85% of those with the right sign). Its mean signed error is -9.8%, and its largest is 3.71 Å². Its differences between related molecules are 38% off, and 10 of the 11 that are clearly not zero have the right sign. On those 13, BEB on G₀W₀'s levels is off by 22.7%, and misses the limits too. On 7 more (alcohols, oxides of nitrogen and C2H2), which are too few to judge, the two are off by 12.5% and 20.6%, or 16.1% and 19.5% with a rough value for SiMe4.", "The rates, and the cross sections away from the peak, aren't checked.", "On 240 measured photoelectron bands up to 20 eV, of 50 small closed-shell molecules with no metal (matched in order), G₀W₀ is off by a mean of 0.24 eV (1.6%) and at most 1.0 eV, which passes the limit of 3% that was set beforehand. On 58 measured first bands of closed shells, many with heavy atoms, G₀W₀ is off by a mean of 0.15 eV (1.3%) and at most 0.5 eV, which passes the limit of 3% that was set beforehand. Radicals' aren't checked.", "On 16 measured polarisabilities (of hydrides, halides, three metallocenes and OsO4), ωB97M-V is off by a mean of 0.31 Å³ (3.6%), which passes the limit of 6% that was set beforehand, as do its trends. It had no case like this one, so this counts as unchecked."], "vertical_ionisation_energy_eV": {"ωB97M-V": 9.99, "PBE0-D3(BJ)": 9.85, "r²SCAN-D4": 9.63, "B2GP-PLYP-D3(BJ)": 9.98, "CCSD(T)": 10.03}, "Hartree–Fock_orbitals_[binding_eV,kinetic_eV,electrons]": [[10.7, 14.5, 2, "moved to the ionisation energy"], [10.9, 13.7, 2], [11.4, 19.7, 4], [11.7, 18.4, 2], [12.1, 16.5, 2], [12.6, 16.2, 2], [12.8, 19.1, 2], [15.3, 17.7, 2], [24.6, 14.3, 2], [27.7, 28.9, 4], [30.3, 121.2, 6], [30.6, 106.8, 4], [99.7, 89.6, 6], [146.9, 59.7, 2]], "BEB_cross_section_Å²": {"10 eV": 0.00161, "12 eV": 0.766, "15 eV": 3.66, "20 eV": 7.91, "30 eV": 12.6, "50 eV": 15.8, "70 eV": 16.0, "100 eV": 15.0, "200 eV": 11.4, "500 eV": 6.57, "1000 eV": 3.96}, "its_peak": {"eV": 62, "Å²": 16.0}, "BEB_rate_coefficient_for_Maxwellian_electrons_m³_per_s": {"kT = 2 eV": {"value": 5.2e-16, "with_the_methods'_highest_and_lowest_ionisation_energies": [5.2e-16, 5.7e-16]}, "kT = 3 eV": {"value": 4.4e-15, "with_the_methods'_highest_and_lowest_ionisation_energies": [4.4e-15, 4.6e-15]}, "kT = 5 eV": {"value": 2.8e-14, "with_the_methods'_highest_and_lowest_ionisation_energies": [2.7e-14, 2.8e-14]}, "kT = 10 eV": {"value": 1.3e-13, "with_the_methods'_highest_and_lowest_ionisation_energies": [1.3e-13, 1.3e-13]}}, "on_G₀W₀'s_levels": {"G₀W₀_levels_[binding_eV,kinetic_eV,electrons,make-up]": [[10.4, 14.7, 4, "88% I 5p"], [10.9, 19.8, 6, "91% Br 4p"], [11.5, 16.4, 2, "79% Br 4p"], [12.0, 16.6, 2, "48% Br 4p, 37% I 5p"], [12.2, 19.4, 2, "80% Br 4p"], [14.6, 18.4, 2, "42% Br 4p, 33% In 5s"], [21.4, 18.2, 2, "80% I 5s"], [23.9, 48.2, 4, "62% Br 4s, 29% In 4d"], [26.2, 118.4, 6, "98% In 4d"], [26.3, 85.9, 4, "70% In 4d, 25% Br 4s"], [87.2, 89.9, 6, "100% In 4p", "DFT's"], [130.3, 60.5, 2, "99% In 4s", "DFT's"]], "BEB_cross_section_Å²": {"12 eV": 1.11, "15 eV": 4.41, "20 eV": 8.88, "30 eV": 14.0, "50 eV": 17.3, "70 eV": 17.4, "100 eV": 16.3, "200 eV": 12.4, "500 eV": 7.13, "1000 eV": 4.3}, "its_peak": {"eV": 61, "Å²": 17.5}, "BEB_rate_coefficient_for_Maxwellian_electrons_m³_per_s": {"kT = 2 eV": 6.4e-16, "kT = 3 eV": 5.2e-15, "kT = 5 eV": 3.2e-14, "kT = 10 eV": 1.5e-13}, "agreement": "Its first level, at 10.28 eV, is 1% above ωB97M-V's vertical ionisation energy without its spin–orbit shift. Its peak is 9% above that on Hartree–Fock's levels, and its rate at kT = 3 eV is 19% above theirs."}, "in_ωB97M-V": {"dipole_moment_D": 0.79, "mean_polarisability_Å³": 17.3}, "atoms_in_ωB97X-D3(BJ)_Å": "In 0.000 0.000 0.000; Br -0.469 -0.123 -2.375; Br 1.722 1.536 0.740; I -1.312 -1.447 1.692", "run_times": ["ωB97X-D3(BJ) relaxations of a neutral species, with its vibrations, and its single points in four functionals and with spin–orbit coupling, and its ions at that structure, its Hartree–Fock orbitals and its dipole in small fields, in PySCF (4 atoms): 413 s on 8 vCPUs (Intel Xeon).", "ωB97X-D3(BJ) single points of a neutral and its cation, with the neutral's Hartree–Fock orbitals and G0W0 levels, in PySCF (4 atoms): 73 s on 4 vCPUs (AMD EPYC)."]}